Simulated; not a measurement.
{"formula": "Co2CrGa", "space_group": "Fm-3m", "property": "plasma frequency and Fermi velocity", "method": {"name": "r²SCAN", "program": "The DFT code and BoltzTraP2 26.3.1", "known_error": "In our tests on 28 metals, its plasma frequencies missed the measured ones by 13% in the median and were mostly too high, most of all in the magnets Fe and FeSn, at 1.7 and 2.6 times the measured."}, "notes": ["BoltzTraP2 interpolated the bands from 145 irreducible k-points. The sums over the Fermi surface are at 300 K, without spin–orbit coupling. The plasma frequency is Drude's, unscreened. All electrons are taken to have one mean free path λ, which isn't calculated. Correlations that make electrons heavier are left out.", "These are the figures of the magnetic order that is given, and can change much with that order.", "The remaining notes are on the crystal's structure and ground state.", "r²SCAN puts the magnetic metals Cr, Fe and Co too low in energy beside many of their compounds, so one that has been made can seem unstable, most of all where that element is among its competing phases.", "r²SCAN can give a metal moments that are too large, or that the real one lacks, and can choose the wrong order."], "caution": "The crystal's structure or ground state is in some doubt; see the notes after the results.", "values": {"plasma_frequency_eV": 2.95, "rms_fermi_velocity_1e5_m_per_s": 2.78, "resistivity_times_mean_free_path_1e-16_ohm_m2": 16.4, "spin_polarisation_of_current_percent": 71}, "structure": {"cell": {"a": 5.674}, "sites": [["Co", "8c", 0.25, 0.25, 0.25], ["Cr", "4a", 0, 0, 0], ["Ga", "4b", 0.5, 0.5, 0.5]], "relaxed_in": "r²SCAN", "starting_structure": "a measured one from the Crystallography Open Database"}, "ground_state": {"method": "r²SCAN", "program": "dft", "energy_above_hull_meV_per_atom": 35, "magnetic_order": "ferromagnetic"}, "notes_on_the_results": {"notes": ["The mean plasma frequency is 2.73 eV for the majority spin and 1.13 eV for the minority spin, which add in squares. In these sums the two spins have 0.41 and 0.08 states per eV and atom, with root-mean-square velocities of 2.82 and 2.57 × 10⁵ m/s. With one relaxation time, the current's spin polarisation is 71%, in favour of the majority spin.", "The remaining notes are on the crystal's structure and ground state.", "Its volume ends 7% smaller than in the measured structure from which it began, which is beyond the usual error."]}, "run_times": {"this_property": ["r²SCAN single point with band energies, 3 runs (4 atoms, 6,912 k-points, spin-polarised): from 33 s (bands at 72 k-points) to 61 s (bands at 145 k-points) on 4 vCPUs, summing to 2.5 min.", "BoltzTraP2, band interpolation and Boltzmann transport, 2 runs (4 atoms, 10 bands): 9 s (145 irreducible k-points) and 10 s (72 irreducible k-points) on 4 vCPUs (AMD EPYC).", "Together these used 11 vCPU-minutes."]}}